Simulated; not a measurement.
{"formula": "Sr3AgIn3", "space_group": "C2/m", "property": "electric field gradients and quadrupole couplings", "method": {"name": "r²SCAN", "program": "dft", "known_error": "In our tests on 74 crystals, 83 quadrupole couplings of various elements lay typically 10% from the measured ones, and within 25% four times in five, though small ones can be far off."}, "notes": ["The gradients are for atoms at rest. Vzz is the tensor's principal value of largest size. A coupling is the size of eQVzz/h, for the isotope's tabulated quadrupole moment Q (Stone, IAEA, INDC(NDS)-0833, 2021). A site's number counts its element's sites in the structure's order.", "Spin–orbit coupling is left out, which can move the gradients at and beside In. In our tests it moved some heavy elements' by next to nothing, and Bi's in Bi₂Se₃ by over half."], "caution": "Some of these results are doubtful; see the notes after them.", "structure": {"cell": {"a": 12.543, "b": 4.327, "c": 17.227, "beta": 105.01}, "sites": [["Sr", "4i", 0.0008, 0, 0.3851], ["Sr", "4i", 0.1205, 0, 0.924], ["Sr", "4i", 0.2306, 0, 0.2325], ["Ag", "4i", 0.3045, 0, 0.6295], ["In", "4i", 0.3166, 0, 0.4616], ["In", "4i", 0.4007, 0, 0.9234], ["In", "4i", 0.4886, 0, 0.7718]], "relaxed_in": "r²SCAN", "starting_structure": "a calculated one from the Alexandria database"}, "values": {"sites": {"Sr1": {"Vzz_1e21_V_per_m2": 2.12, "asymmetry": 0.0, "isotope": "87Sr", "quadrupole_coupling_size_MHz": 15.6, "highest_NQR_line_MHz": 2.61}, "Sr2": {"Vzz_1e21_V_per_m2": 2.05, "asymmetry": 0.56, "isotope": "87Sr", "quadrupole_coupling_size_MHz": 15.1, "highest_NQR_line_MHz": 2.46}, "Sr3": {"Vzz_1e21_V_per_m2": 1.81, "asymmetry": 0.53, "isotope": "87Sr", "quadrupole_coupling_size_MHz": 13.4, "highest_NQR_line_MHz": 2.18}, "Ag": {"Vzz_1e21_V_per_m2": -9.47, "asymmetry": 0.25}, "In1": {"Vzz_1e21_V_per_m2": -10.5, "asymmetry": 0.04, "Vzz_axis": "at 55° to its shortest bond (to Ag)", "isotope": "115In", "quadrupole_coupling_size_MHz": 196, "highest_NQR_line_MHz": 32.7}, "In2": {"Vzz_1e21_V_per_m2": 12.5, "asymmetry": 0.45, "Vzz_axis": "along b", "isotope": "115In", "quadrupole_coupling_size_MHz": 233, "highest_NQR_line_MHz": 38.1}, "In3": {"Vzz_1e21_V_per_m2": 14.7, "asymmetry": 0.4, "Vzz_axis": "along b", "isotope": "115In", "quadrupole_coupling_size_MHz": 275, "highest_NQR_line_MHz": 45.2}}}, "ground_state": {"method": "r²SCAN", "program": "dft", "energy_above_hull_meV_per_atom": 37, "magnetic_order": "none"}, "notes_on_the_results": {"notes": ["By Löwdin's projections, In1's p orbital along the axis of Vzz holds 0.93 electrons, and the two across it 0.70 each on average; In2's p orbital along the axis of Vzz holds 0.69 electrons, and the two across it 0.80 each on average; In3's p orbital along the axis of Vzz holds 0.68 electrons, and the two across it 0.87 each on average. These counts move charge from anions to cations, so they compare only between sites with like neighbours, and to about 0.03 electron. In our tests such counts followed large changes of a gradient, but not always those of about 10%.", "At Sr1, Sr2, Sr3 and Ag, a coarser mesh of k-points may change the gradient by up to a quarter, or by 0.04 × 10²¹ V/m² where it is small."]}, "run_times": {"this_property": ["r²SCAN single point with electric field gradients, 2 runs (14 atoms): 18 s (216 k-points) and 32 s (441 k-points) on 16 vCPUs (AMD EPYC).", "r²SCAN single point (14 atoms, 216 k-points): 25 s on 16 vCPUs (AMD EPYC).", "Together these used 20 vCPU-minutes."]}}